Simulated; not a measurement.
{"formula": "CaAg6Ga2", "space_group": "P4/mmm", "property": "electric field gradients and quadrupole couplings", "method": {"name": "r²SCAN", "program": "dft", "known_error": "In our tests on 74 crystals, 83 quadrupole couplings of various elements lay typically 10% from the measured ones, and within 25% four times in five, though small ones can be far off."}, "notes": ["The gradients are for atoms at rest. Vzz is the tensor's principal value of largest size. A coupling is the size of eQVzz/h, for the isotope's tabulated quadrupole moment Q (Stone, IAEA, INDC(NDS)-0833, 2021). A site's number counts its element's sites in the structure's order."], "caution": "Some of these results are doubtful; see the notes after them.", "values": {"sites": {"Ca": {"Vzz_1e21_V_per_m2": 0.41, "asymmetry": 0.0, "isotope": "43Ca", "quadrupole_coupling_size_MHz": 0.403, "highest_NQR_line_MHz": 0.086}, "Ag1": {"Vzz_1e21_V_per_m2": 2.27, "asymmetry": 0.0}, "Ag2": {"Vzz_1e21_V_per_m2": 1.46, "asymmetry": 0.0}, "Ag3": {"Vzz_1e21_V_per_m2": 2.57, "asymmetry": 0.13}, "Ga": {"Vzz_1e21_V_per_m2": -1.87, "asymmetry": 0.0, "Vzz_axis": "along c (towards a neighbouring Ga)", "isotope": "69Ga", "quadrupole_coupling_size_MHz": 7.72, "highest_NQR_line_MHz": 3.86}}}, "structure": {"cell": {"a": 4.247, "c": 9.457}, "sites": [["Ca", "1a", 0, 0, 0], ["Ag", "1b", 0, 0, 0.5], ["Ag", "1d", 0.5, 0.5, 0.5], ["Ag", "4i", 0, 0.5, 0.2915], ["Ga", "2h", 0.5, 0.5, 0.1312]], "relaxed_in": "r²SCAN", "starting_structure": "a calculated one from the Alexandria database"}, "ground_state": {"method": "r²SCAN", "program": "dft", "energy_above_hull_meV_per_atom": 33, "magnetic_order": "none"}, "notes_on_the_results": {"notes": ["By Löwdin's projections, Ga's p orbital along the axis of Vzz holds 0.88 electrons, and the two across it 0.91 each on average. These counts move charge from anions to cations, so they compare only between sites with like neighbours, and to about 0.03 electron. In our tests an imbalance of under 0.2 electron followed the gradient poorly.", "At Ca, Ag1, Ag2 and Ag3, a coarser mesh of k-points may change the gradient by up to a quarter, or by 0.04 × 10²¹ V/m² where it is small."]}, "run_times": {"this_property": ["r²SCAN single point with electric field gradients (9 atoms, 2,352 k-points): 17 s on 16 vCPUs (AMD EPYC).", "r²SCAN single point with electric field gradients (9 atoms, 1,152 k-points): 23 s on 4 vCPUs (AMD EPYC).", "r²SCAN single point (9 atoms, 512 k-points): 21 s on 4 vCPUs (AMD EPYC).", "Together these used 7.5 vCPU-minutes."]}}